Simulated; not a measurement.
{"formula": "NiV2O6", "space_group": "C2/m", "property": "electronic permittivity and Born charges", "method": {"name": "HSE06 perturbation theory, with the ions held, on the structure from r²SCAN+U (U = 2.4 eV on Ni and 1 eV on V), in its magnetic order", "program": "dft", "known_error": "In our tests of HSE06 on 15 magnetic insulators, beside four in which it gave no value or didn't finish, the electronic permittivity was typically 6% from the measured one, and no crystal's mean error was much over 10%, except in two compounds of Eu, whose values were 20 and 51% too high."}, "notes": ["The indices and the reflectance, at normal incidence, hold well below the gap and above the vibrations, and the polarisability is by Clausius and Mossotti's relation. A single permittivity is a mean over directions, and the single index and the reflectance follow from the mean electronic permittivity. The principal indices are listed lowest first, and the birefringence is their spread.", "Tensors have x along a and y in the plane of a and b, and a Born tensor is that of the atom at its site's listed position, with a row for each direction of the field. An element's sites are numbered in the structure's order.", "The structure's stability wasn't tested in HSE06.", "The remaining notes are on the crystal's structure and ground state.", "In our tests on oxides of divalent Mn or Ni, the gap in r²SCAN with a U was mostly too narrow, by up to 1.8 eV.", "r²SCAN+U can choose the wrong magnetic order, or give one to a crystal that really has none."], "caution": "The crystal's structure or ground state is in some doubt; see the notes after the results.", "values": {"electronic_permittivity": 5.0, "refractive_index": 2.24, "principal_refractive_indices": [2.098, 2.286, 2.316], "birefringence": 0.217, "reflectance_below_the_gap": 0.146, "electronic_polarisability_Å3_per_formula_unit": 13.6, "electronic_permittivity_tensor": [[5.23, 0, -0.01], [0, 5.36, 0], [-0.01, 0, 4.4]], "born_charges_e": [{"site": "Ni", "mean": 2.56, "tensor": [[2.88, 0, -0.69], [0, 2.26, 0], [0.44, 0, 2.52]]}, {"site": "V", "mean": 5.13, "tensor": [[5.22, 0, 0.78], [0, 6.36, 0], [-0.08, 0, 3.81]]}, {"site": "O1", "mean": -1.85, "tensor": [[-3.47, 0, 0.6], [0, -0.85, 0], [0.49, 0, -1.23]]}, {"site": "O2", "mean": -2.7, "tensor": [[-1.26, 0, 0.42], [0, -5.36, 0], [0.68, 0, -1.47]]}, {"site": "O3", "mean": -1.86, "tensor": [[-1.93, 0, -1.45], [0, -1.28, 0], [-1.31, 0, -2.38]]}]}, "structure": {"cell": {"a": 9.295, "b": 3.416, "c": 6.719, "beta": 111.31}, "sites": [["Ni", "2a", 0, 0, 0], ["V", "4i", 0.1959, 0, 0.663], ["O", "4i", 0.0415, 0, 0.7319], ["O", "4i", 0.31, 0, 0.437], ["O", "4i", 0.351, 0, 0.8896]], "relaxed_in": "r²SCAN+U (U = 2.4 eV on Ni and 1 eV on V)", "starting_structure": "a calculated one from the Open Quantum Materials Database"}, "ground_state": {"method": "r²SCAN+U", "program": "dft", "energy_above_hull_meV_per_atom": 11, "magnetic_order": "antiferromagnetic", "kind_of_order_is_decided_in_this_method": false}, "notes_on_the_results": {"notes": ["The remaining notes are on the crystal's structure and ground state.", "Another structure of this formula, a measured one (COD 2002496) in space group P-1, lies 11 meV per atom below the crystal.", "The magnetic order is undecided, since the lowest states are too close to rank with confidence.", "The gap depends on the order: in r²SCAN+U and on the same k-points, another state, with a net moment of 2.0 μB per formula unit, has a gap that is 0.14 eV narrower."]}, "run_times": {"this_property": ["HSE06 single point (18 atoms, 25 k-points, spin-polarised): 15 s on 16 vCPUs (AMD EPYC).", "HSE06 DFPT permittivity and Born charges with their ground state (18 atoms, 25 k-points, further k-points of its own for the field's response, spin-polarised): 6.7 min on 16 vCPUs (AMD EPYC).", "Together these used 1.9 vCPU-hours."]}}